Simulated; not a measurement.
{"formula": "HfS2", "space_group": "P-3m1", "property": "a dopant's or impurity's charge states, levels and formation energy", "of": {"defect": "interstitial Mn"}, "series": ["Guests between the atoms in HfS2 (P-3m1)", "Mn between the atoms in different crystals"], "results": {"r²SCAN+rVV10": {"method": {"name": "r²SCAN+rVV10 supercell at one k-point, searched from several starting structures in PBEsol, corrected for its size, and set against HSE06's band edges, with the energies of the states that are stable or nearly so from a larger supercell of 108 atoms at four k-points", "program": "VASP 6.6.1 for the supercells and the alignment of the band edges, and our DFT code for the host's permittivities, gap in HSE06 and competing phases, with our own scripts for the search, the relaxations and the size correction", "known_error": "As it's run here, against 10 measured levels of interstitials (all in Si or Ge), this method was 0.08 eV off on average, or 7% of the gap (18% at worst), where guessing mid-gap is 27% off. Any that it didn't find in the gap (2) count as at its edge. That passed our mark. The tests of the method as it's run here weren't blind: the calculation, and our rules for which values count, were refined after results on those cases had been seen, though nothing was fitted to them. Formation energies were checked only for 8 interstitial 3d metals in Si, and were 0.43 eV (16%) from measured ones on average, and mostly too low.", "formation_energies": "They are VASP's, all lowered by 0.02 eV, which is our DFT code's difference from it on single points at a charge of +2, each with its own elements. That is because VASP's PAW files here are lighter."}, "values": {"host_band_gap_in_HSE06_eV": 1.85, "stable_charges": [2, 1, 0], "further_charges_may_be_stable": true, "transition_levels": [{"charges": "+2/+1", "above_valence_band_eV": 1.69, "below_conduction_band_eV": 0.17}, {"charges": "+1/0", "above_valence_band_eV": null, "below_conduction_band_eV": null}], "formation_energy_with_fermi_level_at_valence_band_top_eV": {"+4": -2.65, "+3": -2.67, "+2": -3.04, "0": null}, "formation_energy_with_fermi_level_in_mid_gap_eV": -1.19, "growth_for_these_energies": {"favours_the_defect": "most", "chemical_potentials_from_elements_at_0_K_eV": {"Mn": -0.52}, "in_equilibrium_with": ["solid MnS (structure from our own calculations)", "solid Hf₃S₅ (structure from our own calculations)"]}, "unpaired_electrons": {"+2": 5, "+1": 4}}, "bader_charges": {"method": "Bader's partition of r²SCAN+rVV10's density in our DFT code, on VASP's structures and spins, in units of e. They are usually much smaller than formal charges.", "by_the_cell's_charge": {"+2": {"guest": 1.32, "nearest_neighbours": [{"element": "S", "count": 6, "mean_charge": -1.18, "in_the_perfect_crystal": -1.12}]}, "+1": {"guest": 1.21, "nearest_neighbours": [{"element": "S", "count": 6, "mean_charge": -1.19, "in_the_perfect_crystal": -1.12}]}}}, "second_code": {"method": "Our DFT code repeated the stable states in r²SCAN+rVV10 as single points on VASP's structures and spins, with its own PAW files and its own energies of the elements. It then searched each for a lower electronic state, with the spin free and the atoms held. The structures, the band edges, any change in a larger supercell and any hydrogen-like estimate are taken from the first calculation, so those aren't checked.", "levels_above_valence_band": {"(+2/+1)": {"VASP_eV": 1.69, "dft_eV": 1.7, "difference_as_percent_of_the_gap": 0.6}}, "formation_energy_from_the_elements_in_mid_gap": {"VASP_eV": -1.69, "dft_eV": -1.71, "difference_as_percent": -1.0}, "search_by_charge": {"+2": "It found no state more than 0.05 eV lower.", "+1": "It found no state more than 0.05 eV lower."}}}, "HSE06": {"method": {"name": "HSE06 supercell at one k-point, with the atoms relaxed from where r²SCAN+rVV10 left them after a search in PBEsol, and corrected for its size, with r²SCAN+rVV10's changes of energy in a larger supercell of 108 atoms at four k-points", "program": "Our DFT code, after the semilocal runs in VASP 6.6.1, with our own scripts for the search, the relaxations and the size correction", "known_error": "As it's run here, against 9 measured levels of interstitials (all in Si or Ge), this method was 0.13 eV off on average, or 12% of the gap (28% at worst), where guessing mid-gap is 26% off. Any that it didn't find in the gap (2) count as at its edge. That missed our pass mark, since it lacked over a fifth of the levels. It gave no value for 1 more. The tests of the method as it's run here weren't blind: the calculation, and our rules for which values count, were refined after results on those cases had been seen, though nothing was fitted to them."}, "values": {"host_band_gap_eV": 1.86, "stable_charges": [2, 1, 0], "further_charges_may_be_stable": true, "transition_levels": [{"charges": "+2/+1", "above_valence_band_eV": 1.69, "below_conduction_band_eV": 0.18, "doubt": "One of its states may have a widely spread carrier, so it is less sure"}, {"charges": "+1/0", "above_valence_band_eV": null, "below_conduction_band_eV": null}]}}, "DD-RSH-CAM": {"method": {"name": "DD-RSH-CAM supercell at one k-point, with the atoms relaxed from where r²SCAN+rVV10 left them after a search in PBEsol, and corrected for its size, with r²SCAN+rVV10's changes of energy in a larger supercell of 108 atoms at four k-points", "program": "Our DFT code, after the semilocal runs in VASP 6.6.1, with our own scripts for the search, the relaxations and the size correction", "known_error": "As it's run here, against 9 measured levels of interstitials (all in Si or Ge), this method was 0.23 eV off on average, or 20% of the gap (54% at worst), and mostly too high, where guessing mid-gap is 26% off. Any that it didn't find in the gap (2) count as at its edge. That missed our pass mark, since it lacked over a fifth of the levels. It gave no value for 1 more. The tests of the method as it's run here weren't blind: the calculation, and our rules for which values count, were refined after results on those cases had been seen, though nothing was fitted to them."}, "values": {"host_band_gap_eV": 2.07, "stable_charges": null, "transition_levels": [{"charges": "+2/+1", "above_valence_band_eV": null, "below_conduction_band_eV": null}, {"charges": "+1/0", "above_valence_band_eV": null, "below_conduction_band_eV": null}]}}}, "formation_energy_from_the_elements_in_mid_gap": {"about": "The guest comes from its element at 0 K, and any atom that it replaces returns to its own, so no compound limits their chemical potentials. The Fermi level is in the middle of HSE06's gap, and each method has its own lowest charge there. The elements have r²SCAN's structures and magnetic orders in each method, but for weak moments and moves worth under 0.05 eV, and any change that r²SCAN found in a larger supercell is added in each. Unless it's noted otherwise, the r²SCAN and rev-vdW-DF2 values are VASP's, shifted by our DFT code's difference from it on single points in r²SCAN. The HSE06 value comes from the same code and supercells as its levels, with no dispersion forces. The rev-vdW-DF2 value comes from single points in VASP on r²SCAN's structures and spins, at each charge within 0.5 eV of the lowest in r²SCAN. HSE06's and rev-vdW-DF2's formation energies haven't been checked against measurements. HSE06's value rests on elemental Mn, and a hybrid is poorly suited to a magnetic metal.", "r²SCAN+rVV10": {"program": "VASP, shifted towards our DFT code", "charge": 2, "energy_eV": -1.71}, "HSE06": {"program": "our DFT code", "charge": 2, "energy_eV": -2.33, "by_charge_with_fermi_level_at_valence_band_top_eV": {"+2": -4.19, "+1": -2.51}}, "rev-vdW-DF2": {"program": "VASP, shifted towards our DFT code", "charge": 2, "energy_eV": -0.88}, "agreement": {"on_the_sign": "they agree", "spread_eV": 1.45, "spread_as_percent_of_the_mean_size": 88}}, "explaining_quantities": {"about": "These are for the first supercell, and the charges that came out stable, except those whose energy is only an estimate. Each functional relaxes from the last one's structure, and stops once it's predicted to gain under 8 meV more (16 in r²SCAN, after its first step), so distances may be a few hundredths of an Å off its own minimum, or still the last one's. One k-point can split bonds that should be equal, by as much as 6% for a soft centre in a narrow gap, and so a splitting of that size doesn't show a real distortion. A guest's move off its site may be false too. Orbitals are Kohn–Sham ones at the supercell's one k-point, which misses the band edges, and count from that functional's own valence-band top with no correction for the cell's charge, so they aren't transition levels. The nearest atoms needn't all be bonded.", "host_band_edges_on_r²SCAN+rVV10's_structure_with_the_mean_potentials_aligned": {"r²SCAN+rVV10": {"valence_band_top_eV": 0.0, "conduction_band_bottom_eV": 1.35}, "HSE06": {"valence_band_top_eV": -0.3, "conduction_band_bottom_eV": 1.55}}, "host_static_permittivity_in_r²SCAN_principal_values": [5.4, 35.5, 35.5], "r²SCAN+rVV10": {"moments_and_shares": "within VASP's atomic spheres", "by_charge": {"+2": {"nearest_atoms_Å": {"S": [2.53, 2.53, 2.54, 2.54, 2.56, 2.56]}, "the_cell's_moment_μB": 5, "moment_on_the_guest_μB": 4.33, "highest_filled_orbital": {"eV": -0.15, "percent_on_the_guest": 28}, "lowest_empty_orbital": {"eV": 1.41, "percent_on_the_guest": 14}}, "+1": {"nearest_atoms_Å": {"S": [2.54, 2.54, 2.56, 2.56, 2.57, 2.57], "Hf": [3.12, 3.12]}, "largest_move_of_a_host_atom_Å": 0.18, "the_cell's_moment_μB": 4, "moment_on_the_guest_μB": 4.17, "highest_filled_orbital": {"eV": 1.26, "percent_on_the_guest": 22}, "lowest_empty_orbital": {"eV": 1.5, "percent_on_the_guest": 2}}}}, "HSE06": {"moments_and_shares": "Hirshfeld's and Voronoi's, in our DFT code", "by_charge": {"+2": {"nearest_atoms_Å": {"S": [2.55, 2.55, 2.55, 2.55, 2.57, 2.57]}, "largest_move_of_a_host_atom_Å": 0.31, "the_cell's_moment_μB": 5, "moment_on_the_guest_μB": 4.46, "highest_filled_orbital": {"eV": -0.25, "percent_on_the_guest": 3}, "lowest_empty_orbital": {"eV": 2.0, "percent_on_the_guest": 5}}, "+1": {"nearest_atoms_Å": {"S": [2.54, 2.54, 2.56, 2.56, 2.57, 2.57], "Hf": [3.15, 3.16]}, "largest_move_of_a_host_atom_Å": 0.22, "the_cell's_moment_μB": 4, "moment_on_the_guest_μB": 4.35, "highest_filled_orbital": {"eV": 1.68, "percent_on_the_guest": 9}, "lowest_empty_orbital": {"eV": 1.97, "percent_on_the_guest": 1}}}}, "DD-RSH-CAM": {"moments_and_shares": "Hirshfeld's and Voronoi's, in our DFT code", "by_charge": {"+2": {"is_settled": false, "nearest_atoms_Å": {"S": [2.56, 2.56, 2.57, 2.57, 2.58, 2.58]}, "largest_move_of_a_host_atom_Å": 0.34, "the_cell's_moment_μB": 5, "moment_on_the_guest_μB": 4.59, "highest_filled_orbital": {"eV": -0.29, "percent_on_the_guest": 1}, "lowest_empty_orbital": {"eV": 2.25, "percent_on_the_guest": 2}}}}}, "structure": {"host": {"relaxed_in": "r²SCAN+rVV10", "relaxed_by": "our DFT code", "cell": {"a": 3.63, "c": 5.88}, "sites": [["Hf", "1a", 0, 0, 0], ["S", "2d", "1/3", "2/3", 0.2446]], "starting_structure": "a calculated one from the Materials Project"}, "defect_in_r²SCAN+rVV10": {"supercell_vectors_Å": [[10.891, 0.0, 0.0], [5.446, 9.432, 0.0], [0.0, 0.0, 11.76]], "the_16_nearest_atoms_from_the_guest_by_charge_Å": {"+2": [["S", -1.75, -0.99, -1.54], ["S", 1.75, 0.99, 1.55], ["S", 1.76, -0.99, -1.55], ["S", -1.76, 0.99, 1.55], ["S", 0.0, 2.05, -1.54], ["S", 0.0, -2.05, 1.54], ["Hf", 0.01, 0.03, -3.22], ["Hf", -0.01, -0.03, 3.22], ["S", 0.0, -4.14, -1.47], ["S", 0.0, 4.14, 1.47], ["S", -3.61, 2.11, -1.47], ["S", 3.61, -2.11, 1.47], ["S", -3.62, -2.11, 1.47], ["S", 3.62, 2.11, -1.47], ["Hf", -1.81, -3.15, -2.94], ["Hf", 1.81, 3.15, 2.94]], "+1": [["S", -1.77, -1.01, -1.52], ["S", 1.77, 1.01, 1.51], ["S", -1.8, 1.01, 1.52], ["S", 1.8, -1.01, -1.52], ["S", 0.02, 2.07, -1.53], ["S", -0.01, -2.07, 1.53], ["Hf", 0.02, 0.02, -3.12], ["Hf", -0.02, -0.02, 3.12], ["S", 0.01, -4.16, -1.48], ["S", -0.01, 4.16, 1.48], ["S", 3.6, -2.09, 1.48], ["S", -3.6, 2.09, -1.48], ["S", 3.62, 2.1, -1.48], ["S", -3.63, -2.1, 1.48], ["Hf", 1.8, 3.15, 2.95], ["Hf", 3.63, -0.02, 2.95]]}}}, "notes": {"on all the methods": ["Charges from +5 to +1 were calculated, in a supercell of 54 atoms whose images lie 10.9 Å apart. There, at one mean-value k-point, away from Γ, VASP relaxed 142 defect structures with PBEsol, and then, with r²SCAN+rVV10, the best at each charge that the defect held. A relaxation stops, often at its first step in the second functional, once it is predicted to gain under 4 meV more in the first or 8 meV in the second (16 after its first step), and that gain is counted. One that runs out of steps may have up to 50 meV left. The size correction (after Kumagai and Oba) uses a static permittivity of 5 to 36 by axis. Of the structures in PBEsol, 96 began from random places, at charges of +4, +3, +2 and +1. An earlier best structure at each such charge was also relaxed further in PBEsol, towards a tolerance of 0.2 meV. Where PBEsol left other forms near the best there, the lowest few were relaxed in r²SCAN+rVV10 too. Last, three in PBEsol began from the best structure of a nearby charge. That stage, with its finds carried to nearby charges, lowered the first supercell's own state by 1.87 eV at +5 and 0.83 eV at +4. Since the first supercell's size can decide between close structures, three more of them, at charges of +4 and +3, were relaxed in r²SCAN+rVV10 in a larger one too. No clearly lower state came of that.", "Only its likeliest places and some random ones were calculated, so a lower one may have been missed.", "A guest that takes a host atom's site, and leaves that atom between the others, can count as this defect too, but the search often misses such forms. The values aren't compared with those of the two as separate defects, which may cost less.", "At a charge of +4 the larger supercell changed the energy by far more than is usual, so the two cells may have relaxed to different structures, and the energies and levels there are less sure.", "Only the nearest neighbours are listed, so longer bonds may be left out.", "Every value leaves out spin–orbit coupling, which in r²SCAN+rVV10 hardly changes the host's gap.", "The host was relaxed with its symmetry kept. On a coarser k-mesh that both codes took, VASP's gap with the supercell's PAW files differs from our DFT code's in HSE06 by −0.019 eV (−1.0%), and in DD-RSH-CAM by −0.070 eV (−3.4%). The conduction-band bottom is set by our DFT code's gap, so depths below it from VASP's cells would change by as much against VASP's own.", "DD-RSH-CAM's share of exact exchange comes from the electronic permittivity in r²SCAN, and wasn't made self-consistent. Fitted to the screening in the random-phase approximation on r²SCAN's bands, its inverse range is 1.31 Å⁻¹.", "The search can still miss a lower structure. In 91 settled defects of a random sample, twelve further random starting structures at each charge that they held lowered the least energy at some Fermi level by over 0.1 eV in 11, in r²SCAN's first supercell. The median of those falls was 0.4 eV (17% of the gap), and the largest 1.9 eV. Counting unstable charges too, 27 of 424 states fell by over 0.1 eV. This record's search had one more round than was tested there, and how often that still misses a structure wasn't measured.", "To scale any error here, 0.1 eV is 5.4% of this crystal's gap in HSE06. The tests and other runs of ours that the methods' notes cite mostly used earlier builds of the programs."], "on r²SCAN+rVV10": ["Aligned by the mean electrostatic potential, HSE06's valence-band top lies 0.30 eV below r²SCAN+rVV10's, and its conduction-band bottom 0.20 eV above r²SCAN+rVV10's, whose gap is 1.35 eV with the supercell's settings. Unless it is said below, a deep level stays put while those edges move, so its depth changes by that edge's shift.", "With r²SCAN+rVV10, VASP also relaxed the states that are stable or nearly so in a larger supercell, of 108 atoms whose images lie 13.9 Å apart, and corrected them likewise. That changed their energies by +1.47 eV at +4, +0.66 eV at +3, +0.32 eV at +2 and +0.12 eV at +1. In that cell they and the perfect crystal were last relaxed with four k-points in place of one, which by itself changed their energies by up to 0.01 eV, except that a state with a trapped or a widely spread carrier kept one, and takes that change from a state without it. The results include those changes, while the structures and the relaxation that follows a capture are the first cell's. Any other charge takes the change of the nearest one that was repeated. Counting from the valence-band top, the first cell alone gave (+4/+2) at 0.38 eV; (+2/+1) not settled; (+1/0) not settled. A still larger cell might move the formation energy by up to as much again, either way.", "The level (+1/0) isn't given: a further electron may well be held like the one before it, but this method can't show how deeply. It isn't known whether the defect can turn negative. At a charge of +1 the electron has a wide orbital made of the band's own states, so that electron's energy is counted from the conduction-band bottom, and moves with it from r²SCAN to HSE06.", "At a charge of +2, with five unpaired electrons and 94% of the atoms' spin on one Mn, it has 6 S at 2.53 to 2.56 Å. At a charge of +1, with four unpaired electrons and 90% of the atoms' spin on one Mn, it has 6 S at 2.54 to 2.57 Å.", "From its element at 0 K, whatever else that would form, it costs 0.52 eV less.", "The following capture's numbers are only for information, and aren't settled, since a carrier has a wide orbital, which so small a cell confines. At a charge of +1 the defect can capture a hole from the valence-band top, which frees 1.69 eV. Of that relaxation, 0.22 eV is the correction for the cell's size, mostly for the ions' polarisation beyond it. The motion and its forces are only those within the cell. By the forces that set off that motion, the phonons' mean energy is 25 meV, and so the Huang–Rhys factor is 13. That makes the band 0.21 eV wide at half its height in the cold, and 0.32 eV at 300 K. The two states' parabolas cross 1.4 eV up, which is the classical barrier to capture without light. Any error in HSE06's gap passes into these energies.", "Where Mn has a partly filled d or f shell, its levels are less sure, since r²SCAN misplaces such a shell.", "These numbers aren't settled, and are only for information. With the Fermi level at the valence-band top, the formation energy came out at 0.47 eV or less at a charge of 0. A bound isn't a run's energy, but that of the next charge with a weakly bound carrier added.", "No formation energy is given at a charge of +5, where the spin that lay lowest in PBEsol had some of its charge in a band, so that the one that was kept may be an excited state.", "With the Fermi level less than 1.52 eV above the valence-band top its energy is below zero, so it would form until it had pushed the Fermi level back.", "At a charge of +3, where it isn't stable, the last carriers may be the band's own, which only so small a cell holds near the defect.", "The chemical potentials rest on energies at 0 K in r²SCAN+rVV10, by our DFT code, of the elements, the host and any competing phases, each relaxed within its symmetry and searched for lower magnetic states in small cells. Those phases were picked from lists of known and predicted crystals by earlier calculations and learned potentials' estimates, so one may have been missed. Unmeasured cells that seem to be only the host with a little of the guest weren't counted.", "The potentials depend on a compound of which our lists have no measured structure. If it isn't really so stable, the defect would usually cost less."], "on HSE06": ["Our DFT code then relaxed the perfect cell and six of the defect's structures in HSE06, on the same lattice but without dispersion forces. The perfect cell's atoms moved by up to 0.01 Å, which gained 0.01 eV, and the defect's structures were given the same moves beforehand. The valence-band top and the gap of 1.86 eV are HSE06's by our DFT code for the crystal's own cell, whose atoms were relaxed likewise, but on a k-mesh and with its symmetry kept. That widened the gap by 0.01 eV.", "A carrier is widely spread in the hybrid. Such an electron's level is less sure, and for interstitial 3d metals in Si has come out too shallow.", "At each structure's end our DFT code searched for a lower electronic state, with the net spin free. The atoms were held in that search, so it can miss a state that is lower only once they have moved. At a charge of +5 it found a state 2.06 eV lower, with a net moment of 2.0 μB, which isn't counted, since a carrier is in a band or a wide orbital there, which gains too much by exchange with itself in so small a cell.", "With r²SCAN+rVV10, VASP also relaxed the states that are stable or nearly so in a larger supercell, of 108 atoms whose images lie 13.9 Å apart, and corrected them likewise. That changed their energies by +1.47 eV at +4, +0.66 eV at +3, +0.32 eV at +2 and +0.12 eV at +1. In that cell they and the perfect crystal were last relaxed with four k-points in place of one, which by itself changed their energies by up to 0.01 eV, except that a state with a trapped or a widely spread carrier kept one, and takes that change from a state without it. HSE06 wasn't run in that cell, and its energies at those charges are given the same changes. Any other charge takes the change of the nearest one that was repeated.", "As the Fermi level rises through the gap, the defect's charge goes from +2 to +1, then 0. (+2/+1) lies 1.69 eV above the valence-band top and 0.18 eV below the conduction-band bottom. (+1/0) isn't settled: at a charge of 0, a further electron may well be held like the one before it, but this method can't show by how much. It isn't known whether the defect can turn negative.", "Counting from the valence-band top, the study from r²SCAN+rVV10's energies, in HSE06's gap of 1.85 eV on r²SCAN's structure, has (+2/+1) at 1.69 eV; (+1/0) not settled.", "At a charge of +2, with five unpaired electrons and 89% of the atoms' spin on one Mn, it has 6 S at 2.56 Å. At a charge of +1, with four unpaired electrons and 84% of the atoms' spin on one Mn, it has 6 S at 2.54 to 2.57 Å.", "The defect's own relaxation in HSE06 gained 0.05 eV at +5, 0.03 eV at +4, 0.03 eV at +3, 0.03 eV at +2 and 0.03 eV at +1. At a charge of +1 a carrier has a wide orbital, which in so small a cell gains up to 0.11 eV too much by exchange with itself, so it may be bound that much less.", "The following capture's numbers are only for information, and aren't settled, since a carrier has a wide orbital, which so small a cell confines. At a charge of +1 the defect can capture a hole from the valence-band top, which frees 1.69 eV. Of that relaxation, 0.21 eV is the correction for the cell's size, mostly for the ions' polarisation beyond it. The motion and its forces are only those within the cell. They relax too little within the cell for the phonons' energy to be told from noise, but by a classical estimate the band is 0.28 eV wide at half its height at 300 K. As it came, that energy is 22 meV, for a Huang–Rhys factor of 12.2, which is only for information. The two states' parabolas cross 1.9 eV up, which is the classical barrier to capture without light. Any error in HSE06's gap passes into these energies.", "Where Mn has a partly filled d or f shell, its levels are less sure, since its starting structures and spins come from semilocal functionals, and a hybrid too can misplace such a shell."], "on DD-RSH-CAM": ["Our DFT code then relaxed the perfect cell and six of the defect's structures in DD-RSH-CAM, on the same lattice but without dispersion forces. The perfect cell's atoms moved by up to 0.01 Å, which gained 0.02 eV, and the defect's structures were given the same moves beforehand. The valence-band top and the gap of 2.07 eV are DD-RSH-CAM's by our DFT code for the crystal's own cell, whose atoms were relaxed likewise, but on a k-mesh and with its symmetry kept. That hardly changed the gap. DD-RSH-CAM's share of exact exchange falls from 100% at short range to 13% at long range, which is the inverse of the crystal's electronic permittivity, and is half way between at 0.4 Å. Where a band edge is made of d levels whose shell isn't full, DD-RSH-CAM's gap can be far too wide: by 1 to 3 eV in the monoxides from MnO to NiO (Liu et al., 2020, J. Phys.: Condens. Matter 32, 015502). In our tests it is 0.7 eV too wide in TiO₂, whose shell is empty, and in LiCoO₂, whose cobalt has no moment, it is 6.5 eV where HSE06 gives 4.2.", "At each structure's end our DFT code searched for a lower electronic state, with the net spin free. The atoms were held in that search, so it can miss a state that is lower only once they have moved. For the states that count it found none more than 0.03 eV lower.", "With r²SCAN+rVV10, VASP also relaxed the states that are stable or nearly so in a larger supercell, of 108 atoms whose images lie 13.9 Å apart, and corrected them likewise. That changed their energies by +1.47 eV at +4, +0.66 eV at +3, +0.32 eV at +2 and +0.12 eV at +1. In that cell they and the perfect crystal were last relaxed with four k-points in place of one, which by itself changed their energies by up to 0.01 eV, except that a state with a trapped or a widely spread carrier kept one, and takes that change from a state without it. DD-RSH-CAM wasn't run in that cell, and its energies at those charges are given the same changes. Any other charge takes the change of the nearest one that was repeated.", "As the Fermi level rises through the gap, the defect's charge seems to go from +2 to +1, then 0. (+2/+1) isn't settled: at a charge of +1, a further electron may well be held like the one before it, but this method can't show by how much. (+1/0) isn't settled: at a charge of +1, a further electron may well be held like the one before it, but this method can't show by how much. It isn't known whether the defect can turn negative.", "Counting from the valence-band top, the study from r²SCAN+rVV10's energies, in HSE06's gap of 1.9 eV, has (+2/+1) at 1.69 eV; (+1/0) not settled. That puts (+2/+1) 0.17 eV below HSE06's conduction-band bottom.", "At a charge of +2, with five unpaired electrons and 92% of the atoms' spin on one Mn, it has 6 S at 2.57 Å.", "In DD-RSH-CAM some of the charge is in a band at a charge of +5, +3 and +1, so those are left out.", "The defect's own relaxation in DD-RSH-CAM gained 0.11 eV at +4 and 0.05 eV at +2.", "Where Mn has a partly filled d or f shell, its levels are less sure, since its starting structures and spins come from semilocal functionals, and a hybrid too can misplace such a shell.", "These further numbers aren't settled. A state at a charge of +1 isn't counted, since some of the charge is in a band. If it is counted, then by DD-RSH-CAM's own states, at +5, +4, +3, +2 and +1, (+2/+1) lies 0.23 eV below the conduction-band bottom. The energy of so spread an electron depends on the cell. At its one k-point, the perfect crystal's lowest empty level lies 0.25 eV above the conduction-band bottom, and the electron gains up to 0.23 eV by exchange with itself."]}, "run_times": ["HSE06 single point, with a search for lower states, in our DFT code, 2 runs (54 to 55 atoms): 488 to 514 s each on 8 vCPUs (AMD EPYC, Intel Xeon).", "HSE06 relaxation, with a search for lower states, in our DFT code, 7 runs (54 to 55 atoms): 181 to 2,316 s each on 8 vCPUs (AMD EPYC, Intel Xeon).", "HSE06 band edges of the host in our DFT code, 2 runs (3 atoms): 8 to 14 s each on 16 vCPUs (AMD EPYC, Intel Xeon).", "HSE06 relaxation of the host's own cell in our DFT code (3 atoms): 13 s on 8 vCPUs (Intel Xeon).", "DD-RSH-CAM single point, with a search for lower states, in our DFT code (54 atoms): 474 s on 8 vCPUs (AMD EPYC).", "DD-RSH-CAM relaxation, with a search for lower states, in our DFT code, 7 runs (54 to 55 atoms): 589 to 6,485 s each on 8 vCPUs (Intel Xeon).", "DD-RSH-CAM band edges of the host in our DFT code, 2 runs (3 atoms): 10 to 20 s each on 16 vCPUs (AMD EPYC, Intel Xeon).", "DD-RSH-CAM relaxation of the host's own cell in our DFT code (3 atoms): 11 s on 8 vCPUs (AMD EPYC).", "HSE06 single point of a reference in our DFT code (29 atoms): 716 s on 8 vCPUs (AMD EPYC).", "r²SCAN+rVV10 single point, with a search for lower states, in our DFT code, 3 runs (54 to 55 atoms): 75 to 263 s each on 8 vCPUs (AMD EPYC, Intel Xeon).", "r²SCAN+rVV10 single point of a reference in our DFT code (29 atoms): 79 s on 8 vCPUs (AMD EPYC)."]}